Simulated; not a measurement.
{"formula": "BaSrAg2Se2F2", "space_group": "P4mm", "property": "spin–orbit splittings at the band edges", "method": {"name": "r²SCAN with spin–orbit coupling", "program": "dft", "known_error": "In our tests on 11 semiconductors with no atom heavier than tellurium, r²SCAN's split-off energies were typically 5% under the measured ones (in Carrier and Wei, arXiv:cond-mat/0403409), while its gaps are usually too narrow, and its spin splittings have had only one test against measurement (Sakano et al., arXiv:1205.3005)."}, "notes": ["The bands, and so the gap, were made self-consistent with spin–orbit coupling, with no atom moved.", "The remaining notes are on the crystal's structure and ground state.", "r²SCAN puts Cu's and Ag's filled d levels too high, so such a compound's gap is typically 0.6 to 1.1 eV too narrow, and can close."], "values": {"r²SCAN_gap_without_the_coupling_eV": 1.62, "r²SCAN_gap_with_the_coupling_eV": 1.53, "valence_top_at": "Γ", "conduction_bottom_at": "Γ", "valence_spin_splitting_meV": 0, "valence_spin_splitting_coefficient_α_eV_Å": "under 0.05", "conduction_spin_splitting_meV": 0, "conduction_spin_splitting_coefficient_α_eV_Å": "under 0.05"}, "structure": {"cell": {"a": 4.256, "c": 9.424}, "sites": [["Ag", "2c", 0.5, 0, 0], ["Ba", "1a", 0, 0, 0.3513], ["Sr", "1b", 0.5, 0.5, 0.6582], ["Se", "1a", 0, 0, 0.8124], ["Se", "1b", 0.5, 0.5, 0.1905], ["F", "2c", 0.5, 0, 0.5182]], "relaxed_in": "r²SCAN", "starting_structure": "a calculated one from the Open Quantum Materials Database"}, "ground_state": {"method": "r²SCAN", "program": "dft", "energy_above_hull_meV_per_atom": 7, "magnetic_order": "none"}, "notes_on_the_results": {"notes": ["Without the coupling, neither edge is a threefold level that lies clear of the other bands, so no split-off energy is given.", "Spins at the valence edge: the band's two branches lie within 1 meV of each other. Near Γ they have no splitting that is linear in k, or one with a coefficient under 0.05 eV Å.", "Spins at the conduction edge: the band's two branches lie within 1 meV of each other. Near Γ they have no splitting that is linear in k, or one with a coefficient under 0.05 eV Å. The fit gives about 0.029, which is too small to be resolved here."]}, "run_times": {"this_property": ["r²SCAN+SOC single point with band energies (8 atoms, 64 k-points, with a search for the band edges over many further k-points): 34 s on 16 vCPUs (AMD EPYC)."]}}